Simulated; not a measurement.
{"material": "LiPt2", "space_group": "Fd-3m (227)", "method": "Plane-wave PAW DFT in our DFT code, on a perfect, fully ordered crystal, which may really be disordered, or stable only at another pressure or temperature. The main method, r²SCAN, relaxed it at 0 K within its space group, and searched its primitive cell for a lower electronic or magnetic state. Its Fermi surface is in r²SCAN, PBEsol, LAK (the meta-GGA of Lebeda, Aschebrock and Kümmel), HSE06 and r²SCAN with spin–orbit coupling, all from that structure and any moments, with no further search. Spin–orbit coupling is left out unless it's named. The interpolated bands were cut into sheets at a row of energies, for a thermal mean at 295 K, and Chambers's formula was summed over the electrons' semiclassical orbits on them, without magnetic breakdown. Except in any section on phonons, the scattering isn't calculated. Every state is assumed to have either the same mean free path λ or the same relaxation time, whose size then cancels from the weak-field Hall coefficient.", "definitions": "The Hall tensor R is that of E = (R B) × J, and is negative for electrons. Its mean is a third of its trace. The Hall density is 1/|eR|, from that mean, and counts the carriers only for a single round pocket. ρλ is the resistivity times an equal path, and its mean is that of the mean conductivity. The Hall mobility is the size of the mean R over the mean resistivity, so in an anisotropic metal it mixes directions. It's left out where the anisotropy is extreme, or puts it above the mobility for every choice of axes. The ballistic conductance is per area of the named plane. x lies along a, y in the plane of a and b, and z at right angles to both.", "tests": "Our tests, as shares of a Hall tensor's largest component (or of 0.5e-10 m³/C, if that is more), for assumed scattering: in the main method, finer meshes and sheets moved about 4,000 metals' tensors at 0 K by a median 0.3%, about one in 100 by over 10%, and the worst by 56%. Our own sum over the triangles stands in for the orbits where the usual sheets failed, where ρλ differs over tenfold between directions, or where the tensors at 0 and 295 K lie very far apart. In PBEsol, VASP with BoltzTraP2 repeated 131 cells of up to 8 atoms within a median 2.5% for equal paths and 5% for equal times, though a tenth were over about 20% off, and the worst 73%. The finer settings moved the mean transverse magnetoresistance at 100 T nm by a median 0.3% of itself and up to 20%, where it's over 0.001%. HSE06's k-mesh is twice as coarse as the others', and neither it nor the phonons' meshes were tested.", "lab_check": "Our Hall coefficients missed their lab check, which was fixed beforehand for equal paths. In 15 nonmagnetic compounds at room temperature, two of them silicides and none an aluminide, the main method's differed from the measured ones by a median 59%, with one sign wrong, and 5 of 14 elements' signs were wrong too. For equal times the compounds' differed by 57%, with no sign wrong. With the phonons' own scattering they differed by 39%, with no sign wrong, in the 14 that gave a value. Most of the measurements are of films or were read off figures, and three doubtful ones were left out. Other studies of three of our worst misses, which we looked for only afterwards, differ from those used by up to tenfold and lie nearer to ours, so these figures may overstate our errors up to twofold.", "series": ["The Li–Pt system: Hall coefficients", "Crystals in Fd-3m with 4 Pt and 2 X in the primitive cell: Hall coefficients"], "doubts": ["Some of these results are doubtful; see the notes after them."], "with_the_phonons'_scattering": "Its phonons weren't calculated, so its stability is unchecked too.", "Hall_coefficient_at_295_K_for_assumed_scattering_1e-10_m3_C": {"r²SCAN": {"equal_mean_free_paths": 1.7, "equal_relaxation_times": 1.96}, "PBEsol": {"equal_mean_free_paths": 1.67, "equal_relaxation_times": 1.99}, "LAK": {"equal_mean_free_paths": 1.7, "equal_relaxation_times": 1.95}, "HSE06": {"equal_mean_free_paths": 1.78, "equal_relaxation_times": 1.79}, "r²SCAN with spin–orbit coupling": {"equal_mean_free_paths": 1.67, "equal_relaxation_times": 2.58}}, "its_mean_for_equal_paths": {"sign": "All 5 methods with a value have it positive, though they share that assumption.", "range_across_methods_1e-10_m3_C": 0.11, "as_percent_of_their_mean_size": 6.5}, "from_that_mean": {"r²SCAN": {"sign": "as of holes", "Hall_density_1e22_per_cm3": 3.68, "Hall_density_per_atom": 0.616, "Hall_mobility_for_each_nm_of_path_cm2_V_s": 1.35}, "PBEsol": {"sign": "as of holes", "Hall_density_1e22_per_cm3": 3.75, "Hall_density_per_atom": 0.627, "Hall_mobility_for_each_nm_of_path_cm2_V_s": 1.32}, "LAK": {"sign": "as of holes", "Hall_density_1e22_per_cm3": 3.68, "Hall_density_per_atom": 0.616, "Hall_mobility_for_each_nm_of_path_cm2_V_s": 1.35}, "HSE06": {"sign": "as of holes", "Hall_density_1e22_per_cm3": 3.51, "Hall_density_per_atom": 0.588, "Hall_mobility_for_each_nm_of_path_cm2_V_s": 1.41}, "r²SCAN with spin–orbit coupling": {"sign": "as of holes", "Hall_density_1e22_per_cm3": 3.73, "Hall_density_per_atom": 0.625, "Hall_mobility_for_each_nm_of_path_cm2_V_s": 1.26}}, "by_band_in_r²SCAN_for_equal_paths": {"about": "The bands near the Fermi level, upwards in energy, but for those with next to no part. Two that a screw axis sticks together on a face of the zone count as one.", "bands": [{"percent_of_the_conductivity": 8.3, "part_of_the_mean_Hall_coefficient_1e-10_m3_C": 0.589}, {"percent_of_the_conductivity": 18.2, "part_of_the_mean_Hall_coefficient_1e-10_m3_C": 1.01}, {"percent_of_the_conductivity": 29.6, "part_of_the_mean_Hall_coefficient_1e-10_m3_C": 1.15}, {"percent_of_the_conductivity": 44.0, "part_of_the_mean_Hall_coefficient_1e-10_m3_C": -1.05}]}, "magnetoresistance": {"about": "The rise of the resistivity in a field, in % and to no finer than 0.001, for equal paths. It depends only on the field times the path. A mean is over fields and currents along x, y and z. These values have no lab check.", "transverse_mean": {"r²SCAN": {"100 T nm": 1.4, "1000 T nm": 37.0}, "PBEsol": {"100 T nm": 1.4, "1000 T nm": 37.0}, "LAK": {"100 T nm": 1.4, "1000 T nm": 37.0}, "HSE06": {"100 T nm": 1.3, "1000 T nm": 36.0}, "r²SCAN with spin–orbit coupling": {"100 T nm": 0.9, "1000 T nm": 31.0}}, "longitudinal_mean": {"r²SCAN": {"100 T nm": 0.68, "1000 T nm": 14.0}, "PBEsol": {"100 T nm": 0.65, "1000 T nm": 14.0}, "LAK": {"100 T nm": 0.67, "1000 T nm": 14.0}, "HSE06": {"100 T nm": 0.69, "1000 T nm": 14.0}, "r²SCAN with spin–orbit coupling": {"100 T nm": 0.48, "1000 T nm": 12.0}}}, "Fermi_surface": {"r²SCAN": {"rho_lambda_1e-16_ohm_m2": 12.6, "mean_speed_1e5_m_s": 8.39, "ballistic_conductance_1e15_S_m2": {"(001)": 0.599, "(110)": 0.598, "(111)": 0.551}}, "PBEsol": {"rho_lambda_1e-16_ohm_m2": 12.7, "mean_speed_1e5_m_s": 7.86, "ballistic_conductance_1e15_S_m2": {"(001)": 0.596, "(110)": 0.592, "(111)": 0.547}}, "LAK": {"rho_lambda_1e-16_ohm_m2": 12.6, "mean_speed_1e5_m_s": 8.57, "ballistic_conductance_1e15_S_m2": {"(001)": 0.598, "(110)": 0.596, "(111)": 0.549}}, "HSE06": {"rho_lambda_1e-16_ohm_m2": 12.6, "mean_speed_1e5_m_s": 9.79, "ballistic_conductance_1e15_S_m2": {"(001)": 0.597, "(110)": 0.598, "(111)": 0.551}}, "r²SCAN with spin–orbit coupling": {"rho_lambda_1e-16_ohm_m2": 13.3, "mean_speed_1e5_m_s": 6.78, "ballistic_conductance_1e15_S_m2": {"(001)": 0.564, "(110)": 0.566, "(111)": 0.542}}}, "at_0_K": {"Hall_coefficient_1e-10_m3_C": {"r²SCAN": {"equal_mean_free_paths": 1.7, "equal_relaxation_times": 1.95}}, "largest_change_of_a_component_with_finer_meshes_and_sheets_in_r²SCAN": {"equal_mean_free_paths": {"1e-10_m3_C": 0.002, "percent_of_the_largest_component": 0.1}, "equal_relaxation_times": {"1e-10_m3_C": 0.004, "percent_of_the_largest_component": 0.2}}}, "copper_calculated_likewise": {"Hall_coefficient_at_295_K_1e-10_m3_C": {"with_the_phonons'_scattering": {"r²SCAN": -0.399, "PBEsol": -0.389, "RPBE": -0.477}, "equal_mean_free_paths": {"r²SCAN": -0.357, "PBEsol": -0.358, "LAK": -0.35, "HSE06": -0.375}, "equal_relaxation_times": {"r²SCAN": -0.452, "PBEsol": -0.453, "LAK": -0.444, "HSE06": -0.472}}, "transverse_magnetoresistance_at_100_T_nm_percent": {"r²SCAN": 0.027, "PBEsol": 0.027, "LAK": 0.027, "HSE06": 0.028}}, "structure_in_r²SCAN": {"conventional_cell": {"lengths_A": [7.3799, 7.3799, 7.3799], "angles_deg": [90.0, 90.0, 90.0]}, "primitive_vectors_A": [[0.0, 3.69, 3.69], [3.69, 0.0, 3.69], [3.69, 3.69, 0.0]], "fractional_sites": [["Li", 0.75, 0.75, 0.75], ["Li", 0.5, 0.5, 0.5], ["Pt", 0.125, 0.125, 0.125], ["Pt", 0.125, 0.125, 0.625], ["Pt", 0.125, 0.625, 0.125], ["Pt", 0.625, 0.125, 0.125]]}, "notes_on_the_results": {"doubts": ["In HSE06 the program warned of a possible lower state, with a gap or unpaired spins, though true metals can get that warning too. None was searched for."]}, "run_times": ["r²SCAN relaxation of the crystal, with a search for lower electronic states, in our DFT code (6 atoms): 27 s on 32 vCPUs (AMD EPYC).", "r²SCAN Fermi sheets at 295 K, with their orbits in a magnetic field, in our DFT code (6 atoms): 156 s on 16 vCPUs (Intel Xeon).", "r²SCAN Fermi sheets at 0 K, with their orbits in a magnetic field, in our DFT code, 2 runs (6 atoms): 22 to 42 s each on 16 vCPUs (AMD EPYC).", "PBEsol Fermi sheets at 295 K, with their orbits in a magnetic field, in our DFT code (6 atoms): 88 s on 16 vCPUs (Intel Xeon).", "LAK Fermi sheets at 295 K, with their orbits in a magnetic field, in our DFT code (6 atoms): 148 s on 16 vCPUs (Intel Xeon).", "HSE06 Fermi sheets at 295 K, with their orbits in a magnetic field, in our DFT code (6 atoms): 106 s on 16 vCPUs (Intel Xeon).", "r²SCAN with spin–orbit coupling Fermi sheets at 295 K, with their orbits in a magnetic field, in our DFT code (6 atoms): 95 s on 16 vCPUs (Intel Xeon)."]}